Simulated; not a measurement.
{"formula": "ErCo(CN)6·4H2O", "space_group": "Cmcm", "property": "Bader charges", "method": {"name": "r²SCAN+rVV10, with Bader's analysis of the density", "program": "our DFT code", "known_error": "In our tests on ten compounds of lanthanides with 4f in the core, our DFT code's charge on the lanthanide was 0.03 to 0.08 e higher than VASP's, and no other element's differed by more."}, "notes": ["Sites are numbered by element in the order of the structure's list, and are given only where an element's atoms differ by 0.05 e or more.", "A Bader charge is not an oxidation state: in a salt it's usually smaller, and in an alloy it also counts how the atoms share the space.", "Our own script averages the atoms' charges, and gives any maximum of the density on a bond between two like atoms of a non-metal or metalloid to those atoms.", "The remaining notes are on the crystal's structure and ground state.", "Er is calculated as trivalent, with its 4f electrons held in the core, so their moment and levels are left out. Its PAW file is pslibrary's, regenerated with an added f projector that was set by agreement with VASP.", "The gap in r²SCAN+rVV10 is usually too narrow, but the 4f levels that are left out, above all Pr's and Tb's, can really lie inside a wide gap, and make the real one narrower still.", "r²SCAN puts the magnetic metals Cr, Fe and Co too low in energy beside many of their compounds, so this crystal's energy above the hull may be too high."], "values": {"mean_charges_e": {"Er": 2.32, "Co": 1.01, "C": 0.92, "O": -1.25, "N": -1.49, "H": 0.63}, "charges_of_unlike_sites_e": {"O1": -1.22, "O2": -1.28}, "mean_basin_volumes_Å3": {"Er": 12.4, "Co": 7.7, "C": 10.2, "O": 18.7, "N": 19.5, "H": 2.1}}, "structure": {"cell": {"a": 7.222, "b": 12.385, "c": 13.321}, "sites": [["Er", "4c", 0, 0.3238, 0.25], ["Co", "4a", 0, 0, 0], ["C", "8f", 0, 0.1368, 0.0571], ["C", "16h", 0.1835, 0.0448, 0.589], ["O", "8f", 0, 0.3446, 0.6013], ["O", "8g", 0.247, 0.7127, 0.25], ["N", "8f", 0, 0.2222, 0.093], ["N", "16h", 0.2, 0.4253, 0.1421], ["H", "8f", 0, 0.3144, 0.5338], ["H", "8f", 0, 0.4223, 0.5939], ["H", "16h", 0.1727, 0.3047, 0.6908]], "relaxed_in": "r²SCAN+rVV10", "starting_structure": "a measured one from the Crystallography Open Database"}, "ground_state": {"method": "r²SCAN+rVV10", "program": "our DFT code", "energy_above_hull_meV_per_atom": 203, "magnetic_order_without_4f_moments": "none"}, "notes_on_the_results": {"notes": ["The basins leave out 3% of the cell, where the density is under 0.001 electrons per bohr³."]}, "run_times": {"this_property": ["Our DFT code, r²SCAN+rVV10 single point with Bader charges (52 atoms, 60 k-points): 39 s on 16 vCPUs (AMD EPYC)."]}}